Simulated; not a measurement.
{"formula": "Mg4Pd5Au4", "space_group": "I4/m", "property": "electric field gradients and quadrupole couplings", "method": {"name": "r²SCAN", "program": "our DFT code", "known_error": "These runs use's own PAW data, which differ from the ground state's."}, "notes": ["The gradients are for atoms at rest. Vzz is the tensor's principal value of largest size. A coupling is the size of eQVzz/h, for the isotope's tabulated quadrupole moment Q (Stone, IAEA, INDC(NDS)-0833, 2021). A site's number counts its element's sites in the structure's order.", "Spin–orbit coupling is left out, which can move the gradients at and beside Au. In our tests it moved some heavy elements' by next to nothing, and Bi's in Bi₂Se₃ by over half."], "caution": "Some of these results are doubtful; see the notes after them.", "values": {"sites": {"Mg": {"Vzz_1e21_V_per_m2": -0.35, "asymmetry": 0.7, "isotope": "25Mg", "quadrupole_coupling_size_MHz": 1.71, "highest_NQR_line_MHz": 0.474}, "Pd1": {"Vzz_1e21_V_per_m2": -6.72, "asymmetry": 0.0, "isotope": "105Pd", "quadrupole_coupling_size_MHz": 107, "highest_NQR_line_MHz": 32.2}, "Pd2": {"Vzz_1e21_V_per_m2": -5.17, "asymmetry": 0.7, "isotope": "105Pd", "quadrupole_coupling_size_MHz": 82.5, "highest_NQR_line_MHz": 22.9}, "Au": {"Vzz_1e21_V_per_m2": 9.97, "asymmetry": 0.63, "Vzz_axis": "at right angles to c", "isotope": "197Au", "quadrupole_coupling_size_MHz": 132, "highest_NQR_line_MHz": 70.1}}}, "structure": {"cell": {"a": 10.175, "c": 4.057}, "sites": [["Mg", "8h", 0.1353, 0.2242, 0], ["Pd", "2a", 0, 0, 0], ["Pd", "8h", 0.3111, 0.4484, 0], ["Au", "8h", 0.0904, 0.619, 0]], "relaxed_in": "r²SCAN", "starting_structure": "a calculated one from the Alexandria database"}, "ground_state": {"method": "r²SCAN", "program": "our DFT code", "energy_above_hull_meV_per_atom": 56, "magnetic_order": "none"}, "notes_on_the_results": {"notes": ["By Löwdin's projections in our DFT code, Au's d orbitals hold 9.80 electrons, and dxy + dx²−y² − (dxz + dyz)/2 − dz² is 0.00, with z along the axis of Vzz. These counts move charge from anions to cations, so they compare only between sites with like neighbours, and to about 0.03 electron. A positive imbalance makes Vzz more positive, but uneven p orbitals, which aren't counted, often outweigh it.", "The gradient at Pd1 and Pd2 is what is left of large parts that cancel. In our repeats of gradients over 0.3 × 10²¹ V/m² that passed our other checks, our DFT code's and VASP's sizes differed by over a quarter at 3 of 36 sites of Pd.", "The gradient at Au is less sure than the known error says. Those of linear gold(I) were 11 to 38% too small, and those of square-planar gold(III) up to 1.9 mm/s off, most of all where the measured one is near zero.", "At Mg, Pd1 and Pd2, a coarser mesh of k-points may change the gradient by up to a quarter, or by 0.04 × 10²¹ V/m² where it is small."]}, "run_times": {"this_property": ["Our DFT code, r²SCAN single point with electric field gradients (13 atoms, 1,029 k-points): 1.8 min on 4 vCPUs (Intel Xeon).", "Our DFT code, r²SCAN single point with electric field gradients on a coarser k-mesh as a check (13 atoms, 648 k-points): 29 s on 4 vCPUs (AMD EPYC).", "Our DFT code, r²SCAN single point (13 atoms, 648 k-points): 18 s on 16 vCPUs (Intel Xeon).", "Together these used 14 vCPU-minutes."]}}